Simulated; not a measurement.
{"formula": "Bi2NiGeO6", "space_group": "R3", "property": "magnetic ground state among collinear orders", "method": {"name": "r²SCAN+U (U = 2.4 eV on Ni)", "program": "dft", "known_error": "On oxides and halides with a U in our tests, it told rightly whether a magnet has a net moment or is an antiferromagnet in 158 of 184, missed measured ordered moments by 0.3 μB on average, and gave an order to 10 of 11 that really have none. Its competing phases and elements may have used any of our builds. Put on one zero, their energies agreed within 0.13 meV per atom in nine of ten, but about one magnetic run in fifty ended in another state."}, "notes": ["The moments are spins alone, and a site's is that within a sphere whose radius is about 0.4 of its atom's shortest bond.", "A label such as O2 counts that element's sites, in the structure's order.", "The values with spin–orbit coupling rest on a further run, with no atom moved and the spins started along c. All the others leave it out.", "In our tests on oxides of divalent Mn or Ni, the gap in r²SCAN with a U was mostly too narrow, by up to 1.8 eV.", "With spin–orbit coupling a gap in r²SCAN+U is usually too narrow, so it needn't be nearer the real one than the gap without."], "caution": "Some of these results are doubtful; see the notes after them.", "structure": {"cell": {"a": 5.524, "c": 13.636}, "sites": [["Bi", "3a", 0, 0, 0], ["Bi", "3a", 0, 0, 0.5005], ["Ni", "3a", 0, 0, 0.2257], ["Ge", "3a", 0, 0, 0.721], ["O", "9b", 0.0006, 0.441, 0.4559], ["O", "9b", 0.115, 0.7487, 0.2945]], "relaxed_in": "r²SCAN+U (U = 2.4 eV on Ni)", "starting_structure": "a calculated one from the Alexandria database"}, "values": {"magnetic_order": "antiferromagnetic", "kind_of_order_is_decided_in_this_method": true, "net_moment_μB_per_formula_unit": 0.0, "site_moments_μB": {"Ni": [1.69, -1.69], "O2": [0.03, -0.03]}, "with_spin_orbit": {"sizes_of_spin_moments_μB": {"Ni": 1.69}}, "without_it_on_the_same_k_points": {"sizes_of_spin_moments_μB": {"Ni": 1.69}}, "list_of_orders": [{"order": "the ground state's order (spins opposed in 2/3 of the Ni–Ni pairs at 5.52 Å and 2/3 at 5.55 Å)", "energy_meV_per_magnetic_atom": -6.4}, {"order": "spins opposed in none of the Ni–Ni pairs at 5.52 Å and all at 5.55 Å", "energy_meV_per_magnetic_atom": -4.6}, {"order": "spins opposed in 2/3 of the Ni–Ni pairs at 5.52 Å and 1/3 at 5.55 Å", "energy_meV_per_magnetic_atom": -4.5}, {"order": "parallel spins", "energy_meV_per_magnetic_atom": 0}]}, "ground_state": {"method": "r²SCAN+U", "program": "dft", "energy_above_hull_meV_per_atom": 66}, "notes_on_the_results": {"notes": ["By their coarse meshes of k-points, the list's energies can be several meV off.", "Spins are opposed in 2/3 of the Ni–Ni pairs at 5.52 Å and in 2/3 at 5.55 Å. The spins form alternating (012) layers, 3.9 Å apart.", "This is the lowest state found from five collinear starts. The list's distances and energies, per Ni, are from rougher runs with fewer k-points, on the structure relaxed from parallel spins. With the full k-points, and relaxed only where that promised a gain, this state lies 6.4 meV per Ni below parallel spins. Relaxing this order promised next to no gain, so its structure is the one to which the parallel start relaxed. The list leaves out the state without moments, which lies at +2414."]}}